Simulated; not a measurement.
{"formula": "Sr3Cu9Ga2", "space_group": "Immm", "property": "plasma frequency and Fermi velocity", "method": {"name": "r²SCAN", "program": "The DFT code and BoltzTraP2 26.3.1", "known_error": "In our tests on 28 metals, its plasma frequencies missed the measured ones by 13% in the median and were mostly too high, most of all in the magnets Fe and FeSn, at 1.7 and 2.6 times the measured."}, "notes": ["BoltzTraP2 interpolated the bands from 980 irreducible k-points. The sums over the Fermi surface are at 300 K, without spin–orbit coupling. The plasma frequency is Drude's, unscreened. All electrons are taken to have one mean free path λ, which isn't calculated. Correlations that make electrons heavier are left out."], "values": {"plasma_frequency_eV": 4.21, "rms_fermi_velocity_1e5_m_per_s": 5.64, "resistivity_times_mean_free_path_1e-16_ohm_m2": 16.8, "lowest_plasma_frequency_eV": 2.38, "highest_plasma_frequency_eV": 4.88, "resistivity_times_mean_free_path_along_best_axis_1e-16_ohm_m2": 13.0, "resistivity_times_mean_free_path_along_worst_axis_1e-16_ohm_m2": 40.4}, "structure": {"cell": {"a": 4.189, "b": 10.096, "c": 12.339}, "sites": [["Sr", "2a", 0, 0, 0], ["Sr", "4i", 0, 0, 0.3025], ["Cu", "2d", 0.5, 0, 0.5], ["Cu", "8l", 0, 0.2856, 0.1051], ["Cu", "8l", 0, 0.2902, 0.3043], ["Ga", "4h", 0, 0.2278, 0.5]], "relaxed_in": "r²SCAN", "starting_structure": "a calculated one from the Alexandria database"}, "ground_state": {"method": "r²SCAN", "program": "dft", "energy_above_hull_meV_per_atom": 67, "magnetic_order": "none"}, "notes_on_the_results": {"notes": ["The plasma frequency is 4.88 eV along c, 4.87 along a and 2.38 along b, with a root mean square of 4.21. On their own k-mesh, these sums have 0.40 states per eV and atom at the Fermi level.", "The resistivity times λ is 13.0 × 10⁻¹⁶ Ω m² along a, 13.1 along c and 40.4 along b, with a harmonic mean of 16.8."]}, "run_times": {"this_property": ["r²SCAN single point with band energies, 8 runs (14 atoms, 160 k-points): from 18 s (bands at 60 k-points) to 66 s (bands at 320 k-points) on 16 vCPUs, summing to 4.6 min.", "BoltzTraP2, band interpolation and Boltzmann transport, 4 runs (14 atoms, 8 bands): from 3 s (60 irreducible k-points) to 7 s (980 irreducible k-points) on 4 vCPUs (AMD EPYC), summing to 18 s.", "Together these used 75 vCPU-minutes."]}}